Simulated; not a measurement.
{"formula": "GdTaO4", "space_group": "P2/c", "property": "band gap", "method": {"name": "HSE06, without phonons or spin–orbit coupling, but for the values that name the coupling", "program": "dft", "known_error": "In our tests on 35 oxides of early transition metals to which it gave over 4 eV, HSE06's gap was always wider than the measured one, mostly an edge of absorption, by 1.0 eV on average."}, "notes": ["HSE06's band edges were sought on its k-mesh, at points where the ground state's bands lie at or near their edges, and where its own levels pointed to a narrower gap. So a place that symmetry doesn't fix is usually taken from those bands, and is only rough.", "That is with the moments along c, and is only an estimate, since a magnet's band edges may be other states in the two methods.", "Coordinates of k are in the reciprocal axes of the conventional cell.", "The remaining notes are on the crystal's structure and ground state.", "r²SCAN can choose the wrong magnetic order, or give one to a crystal that really has none."], "values": {"band_gap_eV": 5.67, "gap_type": "indirect", "valence_top_at": "Γ", "conduction_bottom_at": "near k = (0.36, 0.5, 0.37)", "least_direct_gap_eV": 6.07, "least_direct_gap_at": "near k = (0.3, 0.46, 0.41)", "band_gap_with_spin_orbit_eV": 5.63}, "structure": {"cell": {"a": 5.167, "b": 5.514, "c": 5.356, "beta": 96.68}, "sites": [["Gd", "2e", 0, 0.2342, 0.25], ["Ta", "2f", 0.5, 0.6914, 0.25], ["O", "4g", 0.2534, 0.0876, 0.604], ["O", "4g", 0.2713, 0.437, 0.9921]], "relaxed_in": "r²SCAN", "starting_structure": "a calculated one from the Materials Project"}, "ground_state": {"method": "r²SCAN", "program": "dft", "energy_above_hull_meV_per_atom": 0, "band_gap_eV": 4.5, "band_gap_with_spin_orbit_eV": 4.47, "magnetic_order": "antiferromagnetic"}, "notes_on_the_results": {"notes": ["The gap with spin–orbit coupling is HSE06's, less the 0.04 eV that the coupling takes from the gap in r²SCAN on this structure."]}, "run_times": {"this_property": ["HSE06 single point with band energies (12 atoms, 36 k-points, bands at 5 k-points, spin-polarised): 1.7 min on 16 vCPUs (AMD EPYC)."]}}